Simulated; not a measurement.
{"formula": "Sr2BiV3O11", "space_group": "P-1", "property": "point defect", "of": {"defect": "Si on V's site", "site": ["V", "2i", 0.3683, 0.5769, 0.237]}, "method": {"name": "HSE06 supercell at one k-point, with the atoms held where r²SCAN left them after a search in PBEsol, and corrected for its size", "program": "VASP 6.6.1, with our DFT code for the band gap and the permittivities, and pydefect 0.10.1 for the correction", "known_error": "Only two deep acceptors' levels were checked, which were 0.06 and 0.13 eV deeper than measured; it binds localised holes less deeply than our study in r²SCAN, by up to 2 eV in the widest gaps."}, "notes": ["Only the nearest neighbours are listed, so longer bonds may be left out.", "In such a compound of Bi and V, HSE06's gap may be too wide as well as too narrow, and the levels' depths err with it."], "caution": "Some of these results are doubtful; see the notes after them.", "values": {"host_band_gap_eV": 4.05, "stable_charges": [0, -1], "further_charges_may_be_stable": true, "transition_levels": [{"charges": "0/-1", "above_valence_band_eV": null, "below_conduction_band_eV": null}]}, "structure": {"cell": {"a": 6.984, "b": 7.009, "c": 10.225, "alpha": 98.87, "beta": 95.76, "gamma": 92.54}, "sites": [["Sr", "2i", 0.147, 0.2543, 0.4761], ["Sr", "2i", 0.1583, 0.6079, 0.8646], ["Bi", "2i", 0.3468, 0.076, 0.1406], ["V", "2i", 0.1392, 0.1114, 0.8351], ["V", "2i", 0.3423, 0.7634, 0.5391], ["V", "2i", 0.3683, 0.5769, 0.237], ["O", "2i", 0.0451, 0.0578, 0.2327], ["O", "2i", 0.084, 0.2584, 0.9726], ["O", "2i", 0.1634, 0.4655, 0.2633], ["O", "2i", 0.1861, 0.9139, 0.489], ["O", "2i", 0.2002, 0.2576, 0.7301], ["O", "2i", 0.1998, 0.6041, 0.5986], ["O", "2i", 0.3276, 0.7493, 0.1375], ["O", "2i", 0.3285, 0.9719, 0.8927], ["O", "2i", 0.4686, 0.1264, 0.3506], ["O", "2i", 0.4734, 0.6596, 0.4055], ["O", "2i", 0.4926, 0.4026, 0.1561]], "relaxed_in": "r²SCAN", "starting_structure": "a calculated one from the Materials Project"}, "ground_state": {"method": "r²SCAN", "program": "our DFT code", "energy_above_hull_meV_per_atom": 0, "magnetic_order": "none"}, "notes_on_the_results": {"notes": ["Charges from +1 to −1 were calculated, in a supercell of 68 atoms whose images lie 9.7 Å apart. There, at one mean-value k-point, away from Γ, VASP relaxed eleven defect structures with PBEsol, and then, with r²SCAN, the best at each charge that the defect held. A relaxation stops, often at its first step in the second functional, once it is predicted to gain under 4 meV more in the first or 8 meV in the second, and that gain is counted. One that runs out of steps may have up to 50 meV left. The size correction (after Kumagai and Oba) uses a static permittivity of 12.8 to 20.0 by axis. Of three sites it is on the one that is lowest at a charge of −1, by 0.11 and 0.29 eV in PBEsol. Its other charges were started only there, and on another site its levels may differ.", "VASP then ran HSE06 on two of the defect's structures and on the perfect cell, with the atoms held. Those are the states that were stable in r²SCAN or might become so, and the hybrid hasn't tested any other charge. The valence-band top is the perfect cell's highest level, moved by r²SCAN's step from its k-point to the true top, and the gap of 4.0 eV is HSE06's by our DFT code. These values leave out spin–orbit coupling, which narrows the ground state's gap by 0.09 eV.", "As the Fermi level rises through the gap, the defect's charge goes from 0 to −1. (0/−1) isn't settled: at a charge of 0, the study in r²SCAN, with self-interaction taken out, traps its hole, and the hybrid binds it less than that study does, and by under 0.6 eV if at all, on a structure from that study. It isn't known whether the defect can turn positive.", "Counting from the valence-band top, the study from r²SCAN's energies, in the same gap, has (0/−1) at 1.26 eV. That study's energy at a charge of 0 isn't plain r²SCAN's, whose self-interaction tends to spread a carrier. The trapped hole's energy is taken from its orbital, as calculated in the same structure without that carrier.", "At a charge of −1, it has 4 O at 1.63 to 1.68 Å, where V had 4 O at 1.66 to 1.80 Å.", "With self-interaction taken out, the study in r²SCAN traps a hole 1.26 eV from the valence-band top, at a charge of 0. Methods can differ by half an eV or more on such a carrier, even on one structure.", "These further numbers aren't settled. A state at a charge of 0 isn't counted, since a carrier is bound less than in r²SCAN with its self-interaction taken out. If it is counted, then by HSE06's own states, at 0 and −1, (0/−1) lies 0.56 eV above the valence-band top.", "No starting structure put a second hole into the first one's distortion, so a state with two may lie lower than any here, which would deepen its level or add one.", "The remaining notes are on the crystal's structure and ground state.", "Without spin–orbit coupling, a wide gap in r²SCAN of an oxide of Bi is typically within about 10% of the measured edge of absorption."]}, "run_times": {"this_property": ["Our DFT code, r²SCAN single point (34 atoms, 24 k-points): 10 s on 16 vCPUs (AMD EPYC).", "Our DFT code, HSE06 single point with band energies (34 atoms, 12 k-points, bands at 2 k-points): 3.6 min on 16 vCPUs (AMD EPYC).", "Our DFT code, r²SCAN single point with band energies (34 atoms, 40 k-points, bands at 4 k-points): 15 s on 16 vCPUs (AMD EPYC).", "Our DFT code, r²SCAN DFPT Γ-point phonons, permittivity and Born charges with their ground state (34 atoms, 24 k-points, further k-points of its own for the field's response): 2.3 min on 16 vCPUs (Intel Xeon).", "pydefect, finite-size charge corrections, 20 runs: 2 to 7 s each on 4 vCPUs, summing to 61 s.", "Its runs, timed or not, include those on the perfect crystal, and the semilocal search for the defect's structures."]}}